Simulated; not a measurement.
{"formula": "Hf2ZrIn", "space_group": "P4/mmm", "property": "electric field gradients and quadrupole couplings", "method": {"name": "r²SCAN", "program": "dft", "known_error": "In our tests on 74 crystals, 83 quadrupole couplings of various elements lay typically 10% from the measured ones, and within 25% four times in five, though small ones can be far off."}, "notes": ["The gradients are for atoms at rest. Vzz is the tensor's principal value of largest size. A coupling is the size of eQVzz/h, for the isotope's tabulated quadrupole moment Q (Stone, IAEA, INDC(NDS)-0833, 2021).", "Spin–orbit coupling is left out, which can move the gradients at and beside Hf and In. In our tests it moved some heavy elements' by next to nothing, and Bi's in Bi₂Se₃ by over half."], "caution": "Some of these results are doubtful; see the notes after them.", "values": {"sites": {"Hf": {"Vzz_1e21_V_per_m2": -12.3, "asymmetry": 0.03, "isotope": "177Hf", "quadrupole_coupling_size_MHz": 998, "highest_NQR_line_MHz": 214}, "Zr": {"Vzz_1e21_V_per_m2": -3.97, "asymmetry": 0.0, "isotope": "91Zr", "quadrupole_coupling_size_MHz": 16.9, "highest_NQR_line_MHz": 5.06}, "In": {"Vzz_1e21_V_per_m2": 0.85, "asymmetry": 0.0, "Vzz_axis": "along c", "isotope": "115In", "quadrupole_coupling_size_MHz": 15.8, "highest_NQR_line_MHz": 2.63}}}, "structure": {"cell": {"a": 4.425, "c": 4.444}, "sites": [["Hf", "2e", 0, 0.5, 0.5], ["Zr", "1a", 0, 0, 0], ["In", "1c", 0.5, 0.5, 0]], "relaxed_in": "r²SCAN", "starting_structure": "a calculated one from the Open Quantum Materials Database"}, "ground_state": {"method": "r²SCAN", "program": "dft", "energy_above_hull_meV_per_atom": 6, "magnetic_order": "none"}, "notes_on_the_results": {"notes": ["By Löwdin's projections, In's p orbital along the axis of Vzz holds 0.88 electrons, and the two across it 0.88 each on average. These counts move charge from anions to cations, so they compare only between sites with like neighbours, and to about 0.03 electron. In our tests an imbalance of under 0.2 electron followed the gradient poorly.", "At Hf and Zr, a coarser mesh of k-points may change the gradient by up to a quarter, or by 0.04 × 10²¹ V/m² where it is small."]}, "run_times": {"this_property": ["r²SCAN single point with electric field gradients (4 atoms, 11,552 k-points): 16 s on 16 vCPUs (AMD EPYC).", "r²SCAN single point with electric field gradients (4 atoms, 4,394 k-points): 33 s on 4 vCPUs (AMD EPYC).", "r²SCAN single point (4 atoms, 2,420 k-points): 27 s on 4 vCPUs (AMD EPYC).", "Together these used 8.3 vCPU-minutes."]}}